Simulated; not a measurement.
{"formula": "YbLu2Po4", "space_group": "P2/m", "property": "relaxed structure and formation energy", "method": {"name": "r²SCAN+rVV10", "program": "our DFT code", "known_error": "On compounds with a large volume per atom in our tests, it missed measured formation enthalpies by 0.06 eV per atom and volumes by 1.7% on average."}, "notes": ["A learned potential took the relaxation's first steps, and DFT finished it. No distortion of lower symmetry was looked for, except any that an order of spins or orbitals brings, so the crystal may be unstable against one.", "The hull is built from a list of measured and predicted phases of these elements, in the same method. Most of those were relaxed by a learned potential and then loosely by DFT, which in a few left the potential's cell as it was.", "Without spin–orbit coupling, which lowers free atoms of Tl, Pb, Bi and Po, the cohesive energy is too high.", "The density takes Po's mass number as 209.", "A label such as Lu1 counts that element's sites, in the structure's order.", "Our list of phases has no other structure of this formula, so none was compared.", "Nearly all the compounds of Po from which the hull is built are copies of like elements' compounds, so a missing competing phase is likelier than usual.", "r²SCAN binds trivalent Yb too weakly, by about 0.6 eV for each Yb atom beyond its usual error, and divalent YbCl₂ by 0.4, in our tests against measurement. It also puts Yb's filled 4f levels too high, which narrows the gap of a compound of divalent Yb or closes it.", "Polonium has no stable isotope, so this crystal is radioactive."], "caution": "Some of these results are doubtful; see the notes after them.", "values": {"formation_energy_eV_per_atom": -1.279, "energy_above_hull_meV_per_atom": 9, "cohesive_energy_eV_per_atom": 4.31, "band_gap_eV": 0.0, "states_at_fermi_level_per_eV_per_atom": 0.18, "unenhanced_sommerfeld_coefficient_mJ_per_K2_per_mol_of_atoms": 0.42, "density_g_per_cm3": 9.34, "volume_Å3_per_atom": 34.52, "magnetic_order": "none", "formation_energy_with_spin_orbit_eV_per_atom": -1.152, "band_gap_with_spin_orbit_eV": 0.0, "states_at_fermi_level_with_spin_orbit_per_eV_per_atom": null, "dimensions_of_bonding": 3, "is_polar": false, "nearest_neighbours_Å": {"Lu–Po": 3.04, "Yb–Po": 3.13}, "neighbours": {"Yb": "6 Po (2 at 3.13 and 4 at 3.17 Å) [octahedron]", "Lu1": "6 Po (4 at 3.12 and 2 at 3.16 Å) [octahedron]", "Lu2": "6 Po (2 at 3.04 and 4 at 3.09 Å) [octahedron]", "Po1": "3 Lu (1 at 3.04 and 2 at 3.12 Å) and 1 Yb at 3.13 Å", "Po2": "3 Lu (2 at 3.09 and 1 at 3.16 Å) and 2 Yb at 3.17 Å"}, "lowest_mixture_of_other_formulas": [{"formula": "Lu2Po3", "space_group": "Fddd", "share_of_atoms": 0.714, "formation_energy_eV_per_atom": -1.201, "structure_is_by_analogy": true}, {"formula": "YbPo", "space_group": "Fm-3m", "share_of_atoms": 0.286, "formation_energy_eV_per_atom": -1.505}], "energy_above_that_mixture_meV_per_atom": 9}, "structure": {"cell": {"a": 7.539, "b": 4.389, "c": 7.687, "beta": 108.15}, "sites": [["Yb", "1a", 0, 0, 0], ["Lu", "1f", 0, 0.5, 0.5], ["Lu", "1g", 0.5, 0, 0.5], ["Po", "2m", 0.2523, 0, 0.745], ["Po", "2n", 0.2628, 0.5, 0.2499]], "relaxed_in": "r²SCAN+rVV10", "before_relaxation": {"source": "a guess, made by putting other elements into another crystal's structure, with its cell estimated from like compounds, by learned potentials and a fit to DFT's volumes", "space_group": "P2/m", "cell": {"a": 7.604, "b": 4.428, "c": 7.843, "beta": 107.74}, "sites": [["Yb", "1a", 0, 0, 0], ["Lu", "1f", 0, 0.5, 0.5], ["Lu", "1g", 0.5, 0, 0.5], ["Po", "2m", 0.2465, 0, 0.7374], ["Po", "2n", 0.2602, 0.5, 0.2553]]}}, "notes_on_the_results": {"notes": ["The values with spin–orbit coupling rest on a further run, with no atom moved. All the others leave it out. In our tests on six compounds, our DFT code and VASP differed by 0.01 eV per atom on average in the coupling's effect on the formation energy. The states vary steeply with energy near the Fermi level, so their average can be far from the density at that level itself.", "The states at the Fermi level are averaged over about 0.1 eV. Its bands overlap so little that this average may be what gives it most of them, so they and the Sommerfeld coefficient are only rough.", "The formation energy is relative to fcc Yb, hcp Lu (ferromagnetic in r²SCAN+rVV10, unlike the real metal; the moments lower that metal by about 25 meV per Lu atom) and simple cubic Po.", "The relaxed crystal is itself among the listed phases, one built by analogy with a form of CaLu₂Te₄.", "No lower state came from starting with parallel spins.", "It has no gap, as the valence and conduction bands overlap, by at least 0.05 eV.", "With spin–orbit coupling it has no gap, as the valence and conduction bands overlap by at least 0.18 eV. Without it there is none, as they overlap by at least 0.05 eV. The two overlaps come from different k-points, so a change in them needn't all be the coupling's.", "Its bands, in r²SCAN+rVV10, touch or overlap only slightly, and that functional can close a real gap."]}, "run_times": {"relaxation_and_ground_state": ["The learned potential PET-MAD, first guess at the structure, which DFT may not use (7 atoms): 22 s on 4 vCPUs (Intel Xeon).", "Our DFT code, r²SCAN+rVV10 single point, 2 runs (7 atoms): 63 s (128 k-points, light settings) and 5.8 min (36 k-points, spin-polarised) on 4 vCPUs (Intel Xeon).", "Our DFT code, r²SCAN+rVV10 single point, 3 runs (7 atoms): from 36 s (128 k-points, spin-polarised, light settings) to 38 s (384 k-points) on 16 vCPUs (Intel Xeon), summing to 1.9 min.", "Our DFT code, r²SCAN+rVV10 relaxation (7 atoms, 144 k-points, 16 steps): 4.0 min on 16 vCPUs (Intel Xeon).", "Our DFT code, r²SCAN+rVV10 single point with band energies, 3 runs (7 atoms, 200 k-points): from 37 s (bands at 21 k-points) to 56 s (bands at 265 k-points) on 16 vCPUs (Intel Xeon), summing to 2.3 min.", "Our DFT code, r²SCAN+rVV10 single point with density of states (7 atoms, 80 k-points, 640-point k-mesh for the density of states): 26 s on 16 vCPUs (Intel Xeon).", "Our DFT code, r²SCAN+rVV10+SOC single point with density of states (7 atoms, 80 k-points, 640-point k-mesh for the density of states): 4.8 min on 16 vCPUs (Intel Xeon).", "Our DFT code, r²SCAN+rVV10+SOC single point with band energies (7 atoms, 80 k-points, bands at 14 k-points): 3.0 min on 16 vCPUs (Intel Xeon).", "Together these used 4.9 vCPU-hours."]}}